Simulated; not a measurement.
{"formula": "Ba4OCl6", "space_group": "P6_3mc", "property": "lattice thermal conductivity", "of": {"temperature_K": 600}, "method": {"name": "the phonons' Boltzmann equation with three-phonon, four-phonon and isotope scattering, and wave-like tunnelling between branches, on forces from r²SCAN+rVV10", "program": "The DFT code, phono3py 4.13 and FourPhonon 1.3, with our own scripts for the force constants", "known_error": "In our tests near 300 K, some in PBEsol, crystals that were too anharmonic for this method or had imaginary modes came out at 0.3 to 4 times the measured value."}, "notes": ["An element's sites are numbered in the order in which the structure lists them.", "Wavevectors q are in the reciprocal axes of the conventional cell.", "The remaining notes are on the crystal's structure and ground state.", "The gap of a halide in r²SCAN+rVV10 is typically 25 to 35% too narrow, by our tests."], "caution": "Some of these results are doubtful; see the notes after them.", "values": {"conductivity_W_per_m_K": null}, "structure": {"cell": {"a": 9.968, "c": 7.487}, "sites": [["Ba", "2b", "1/3", "2/3", 0], ["Ba", "6c", 0.1955, 0.8045, 0.4349], ["O", "2b", "1/3", "2/3", 0.3333], ["Cl", "6c", 0.1448, 0.8552, 0.0325], ["Cl", "6c", 0.4716, 0.5284, 0.7199]], "relaxed_in": "r²SCAN+rVV10", "starting_structure": "a measured one from the Crystallography Open Database"}, "ground_state": {"method": "r²SCAN+rVV10", "program": "dft", "energy_above_hull_meV_per_atom": 0, "magnetic_order": "none"}, "notes_on_the_results": {"notes": ["The conductivity isn't settled, since in displacements as large as thermal motion's at 600 K the cubic forces are 30.2% of the harmonic ones, and we trust force constants of the lattice at rest only up to 30%. Its phonons' widths are on average 7.8% of their frequencies. The fitted force constants give no imaginary phonon.", "The solution itself came to 0.56 W/(m K), as a mean over directions. That and the figures below may be far off, and count as no values. In our tests, crystals that were too anharmonic mostly came out at 0.4 to 0.9 times their measured conductivities, but CuI at 4 times. The force constants were fitted to the forces in 64 randomly displaced supercells, with Born charges found by perturbation theory with r²SCAN.", "By direction, the solution came to 0.58 W/(m K) in the plane of a and b, and 0.53 along c.", "The heat capacity is 1.40 MJ/(m³ K). In displacements as large as classical thermal motion's, the cubic forces are 30% of the harmonic ones. The strongest bonds set that figure, which says little of a loosely held atom. Over all the modes, most of which carry little heat, the phonons' widths are on average 7.8% of their frequencies, and would be 5.1% without four-phonon scattering. Four-phonon collisions make 17% of the scattering of those that carry the heat.", "Half of the heat is carried by phonons below 26 cm⁻¹, and nine tenths below 90, in a spectrum that reaches 373 and whose widest gap runs from 218 to 313. Half is carried by free paths of over 9.2 nm, in modes that hold 0.67% of the heat capacity. Half is carried by phonons that are faster than 1.6 km/s, and half by those that live longer than 5.3 ps. These medians follow whichever modes still carry the heat, so more scattering can raise them.", "By frequency, in steps of 20 cm⁻¹ from zero, the shares of the heat are 29, 40, 11, 8, 4, 1, 1, 1 and 1%, with 5% above 180. By branch, counted from the lowest at each wavevector, the first 6 carry 23, 19, 28, 2, 2 and 2%, and the other 60 together 24%.", "These are the 8 modes with the largest shares of the heat on this mesh of 441 wavevectors, each with its number of equivalent wavevectors, its frequency, speed and lifetime, and their joint share: branch 3 at q = (1/7, 0, 0), ×6, 21 cm⁻¹, 3.7 km/s, 12 ps, 7.3%; branch 3 at q = (1/7, 0, 1/9), ×12, 26 cm⁻¹, 3.3 km/s, 8.2 ps, 7.0%; branch 1 at q = (1/7, 0, 1/9), ×12, 13 cm⁻¹, 1.7 km/s, 21 ps, 4.6%; branch 3 at q = (0, 0, 1/9), ×2, 16 cm⁻¹, 3.2 km/s, 28 ps, 4.1%; branch 1 at q = (1/7, 0, 0), ×6, 10 cm⁻¹, 1.8 km/s, 29 ps, 4.0%; branch 2 at q = (1/7, 0, 1/9), ×12, 13 cm⁻¹, 1.7 km/s, 12 ps, 2.7%; branch 2 at q = (1/7, 0, 0), ×6, 10 cm⁻¹, 1.8 km/s, 16 ps, 2.4%; branch 1 at q = (1/7, 1/7, 1/9), ×12, 18 cm⁻¹, 1.6 km/s, 10 ps, 1.6%. The modes nearest Γ also stand for the longer waves that the mesh misses, so their shares, and those of the lowest frequencies, depend on the mesh. The four-phonon rates are sampled at random, so the lifetime and share of a mode that is scattered mostly that way can be far off.", "It would be 15% higher without four-phonon scattering, the same with one isotope of each element, and the same by relaxation times. Tunnelling between modes gives 37% of it, or 0.21 W/(m K), which is left out of the shares of the heat above. Our own correction for the longest sound waves, which phono3py's mesh samples poorly, gives 9% of the conductivity. In grains of 100 nm, whose walls scatter every phonon, it is 0.50 W/(m K), or 89% as much. That includes 0.21 W/(m K) of tunnelling, which was calculated again with the walls' scattering added to the modes' widths. Of the heat in those grains, tunnelling aside, half is carried below 30 cm⁻¹ and nine tenths below 100, and the lowest three branches carry 64%. With tunnelling, the conductivity within such a grain is 0.52 W/(m K) along a, 0.52 along b and 0.47 along c. Tunnelling isn't calculated again for the mean values without four-phonon scattering and with one isotope of each element, but is held at 0.21 W/(m K).", "By the fitted force constants, the lowest optical mode at Γ is 46 cm⁻¹, moving the atoms mostly perpendicular to c, with 77% of its kinetic energy on Ba (63% on Ba1 and 14% on Ba2) and 23% on Cl (12% on Cl1 and 11% on Cl2); and the lowest mode of the waves that double the cell, at M, is 28 cm⁻¹, moving the atoms mostly along c, with 72% of its kinetic energy on Ba (51% on Ba2 and 21% on Ba1) and 26% on Cl (13% on Cl2 and 13% on Cl1). Under 40 cm⁻¹ the fit can be off by tens of cm⁻¹, and can hide a weak instability. A mode can be low because its atoms are heavy, so these shares needn't show which atom is held most loosely.", "At 600 K its phonons are strongly damped. Heat then also shifts their frequencies, which is left out, and can change the value by a third or more.", "A separate calculation of its harmonic spectrum, by frozen waves, found no imaginary mode at its own wavevectors."]}, "run_times": {"this_property": ["Drawing of randomly displaced supercells: 2 s on 4 vCPUs (AMD EPYC).", "r²SCAN+rVV10 single point, 68 runs: from 10 s (66 atoms, 2 k-points) to 32 s (110 atoms, 4 k-points) on 16 vCPUs (AMD EPYC), summing to 18 min.", "r²SCAN DFPT permittivity and Born charges with their ground state (22 atoms, 3×3×3 k-mesh, further k-points of its own for the field's response): 21 s on 16 vCPUs (AMD EPYC).", "phono3py and FourPhonon, phonon Boltzmann transport with three-phonon scattering and randomly sampled four-phonon processes, after a fit of force constants to given forces (22 atoms, 441 three-phonon q-points): 4.0 min on 16 vCPUs (AMD EPYC).", "Together these used 6.1 vCPU-hours."]}}